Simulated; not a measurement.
{"formula": "KYbW2O8", "space_group": "P-1", "property": "relaxed structure and ground state", "method": {"name": "PBE+D3", "program": "dft", "in_general": "The crystal is relaxed with density functional theory in a plane-wave PAW code, using PBE+D3, with spin. That is PBE, a GGA functional, with the D3(BJ) correction for dispersion forces. DFT starts from a learned potential's guess (PET-MAD or PET-OMat) where that lies near the starting structure, and from the starting structure too where the guess goes far. A few collinear magnetic orders are tried wherever a moment survives, and the relaxation keeps the starting symmetry unless such an order lowers it. All this is at 0 K, for perfectly ordered crystals, without zero-point energy, spin–orbit coupling or a Hubbard U.", "caveats": ["The ground state's runs didn't search the filling of the open d or f shell, so a state of lower energy, perhaps with a gap, may have been missed."]}, "notes": ["The crystal began in space group C2/c with 24 atoms in the primitive cell, and lost some of that symmetry.", "Yb's 4f electrons are in the valence. Functionals often place such levels poorly, and we haven't tested PBE+D3 on them."], "caution": "Some of these results are doubtful; see the notes after them.", "structure": {"cell": {"a": 7.35, "b": 7.524, "c": 7.607, "alpha": 61.65, "beta": 87.66, "gamma": 61.75}, "sites": [["K", "2i", 0.206, 0.2467, 0.3001], ["Yb", "2i", 0.2467, 0.7372, 0.2918], ["W", "2i", 0.296, 0.2328, 0.8079], ["W", "2i", 0.2991, 0.7351, 0.8069], ["O", "2i", 0.0317, 0.3163, 0.7136], ["O", "2i", 0.0452, 0.8889, 0.8558], ["O", "2i", 0.2242, 0.8026, 0.5503], ["O", "2i", 0.229, 0.4454, 0.8835], ["O", "2i", 0.3668, 0.9697, 0.0842], ["O", "2i", 0.3812, 0.9462, 0.7392], ["O", "2i", 0.3839, 0.3705, 0.5751], ["O", "2i", 0.4041, 0.5399, 0.1247]], "relaxed_in": "PBE+D3", "starting_structure": "a calculated one from the Materials Project", "before_relaxation": {"space_group": "C2/c", "cell": {"a": 11.215, "b": 10.847, "c": 7.488, "beta": 131.01}, "sites": [["K", "4e", 0, 0.2136, 0.25], ["Yb", "4e", 0, 0.7749, 0.25], ["W", "8f", 0.1947, 0.4967, 0.7015], ["O", "8f", 0.01, 0.3902, 0.961], ["O", "8f", 0.1493, 0.1068, 0.7021], ["O", "8f", 0.1848, 0.4412, 0.4371], ["O", "8f", 0.1944, 0.1422, 0.1247]]}}, "values": {"volume_Å3_per_atom": 13.2, "density_g_per_cm3": 7.42, "formation_energy_eV_per_atom": -2.446, "band_gap_eV": 0.0, "magnetic_order": "ferromagnetic", "net_spin_moment_μB_per_formula_unit": 1.0, "largest_atomic_spin_moment_μB": 0.85}, "notes_on_the_results": {"notes": ["Relaxed KYbW₂O₈: space group P-1, 24 atoms in the primitive cell, 13.20 Å³ per atom, 7.42 g/cm³", "Neighbours: K has 12 O at 2.75 to 3.52 Å [1 more O at 3.79 Å]. Yb has 7 O at 2.23 to 2.53 Å [1 more O at 3.12 Å]. W1 has 6 O at 1.79 to 2.25 Å [WO₆ octahedron, uneven bonds, angles 72 to 105°]. W2 has 6 O (3 at 1.80 to 1.81 and 3 at 2.03 to 2.28 Å) [WO₆ octahedron, uneven bonds, angles 73 to 102°]. O1 and O2 have 1 W at 1.79 to 1.81 Å, 1 Yb at 2.27 to 2.29 Å and 1 K at 2.85 to 2.99 Å. O3 has 1 W at 1.80 Å, 1 Yb at 2.23 Å and 2 K at 2.89 and 3.44 Å. O4 and O6 have 2 W (1 at 1.80 and 1 at 2.25 to 2.28 Å) (134 to 136° apart) and 2 K at 2.75 to 2.89 Å. O5 and O8 have 2 W at 1.94 to 2.13 Å, 1 Yb at 2.25 to 2.28 Å and 1 K at 2.98 to 3.03 Å. O7 has 1 W at 1.85 Å, 2 Yb at 2.27 and 2.53 Å and 1 K at 3.19 Å. The shortest W–W distance is 3.29 Å, Yb–W 3.50 Å, K–W 3.63 Å, K–Yb 3.73 Å and Yb–Yb 3.78 Å.", "DFT ends in this structure both from the starting structure and from a learned potential's guess.", "Formation energy: −2.446 eV per atom, from bcc K (space group Im-3m), fcc Yb (space group Fm-3m), bcc W (space group Im-3m) and O₂ molecules.", "Magnetism: undecided, since the lowest states are too close to rank with confidence. One has opposed spins and no net moment, and the results here are for another, which is ferromagnetic, with a net moment of 1.00 μB per formula unit (μ₀M = 0.074 T). The moments within atomic spheres, whose radii are about 0.4 of each atom's shortest bond and so grow with it, are Yb 0.85, O7 0.03 μB.", "This is the lowest state found from 12 collinear starts. On the structure to which parallel spins first relaxed, rougher runs with fewer k-points give the states these energies in meV per Yb, by the share of Yb–Yb pairs that are opposed: parallel, 0; half at 4.09 Å and none at 6.01 Å, +2.8; none at 4.09 Å and half at 6.01 Å, +3.4; none at 4.09 Å and all at 6.01 Å, +4.4; all at 4.09 Å and all at 6.01 Å, +5.2. With each relaxed and with the full k-points, the best other state lies 1.0 meV per Yb higher. The list leaves out further states, from +6.6 up.", "Parallel spins gain 25 meV per Yb by a distortion that changes the crystal's symmetry, to which an opposed order led, and the comparison allows for that. Much of that gain may come from another filling of the f orbitals, and not from the atoms' moves.", "Band gap (PBE+D3): none, or under 0.05 eV. Its Fermi level lies about 0.2 eV below a gap of about 3.0 eV, with 2 holes between them for every 24 atoms. The density of states at the Fermi level, averaged over about 0.1 eV, is 0.46 per eV per atom. Its spin polarisation is 100%, in favour of the minority spin. It is a half-metal: the majority spin has a gap of 3.50 eV, with the Fermi level 0.33 eV above the gap's lower edge."]}, "run_times": {"this_calculation": ["The learned potential PET-MAD, first guess at the structure, which DFT may not use (24 atoms): 14 s on 4 vCPUs (AMD EPYC).", "PBE+D3 single point, 6 runs (24 atoms): from 10 s (60 k-points, light settings) to 2.5 min (3×3×3 k-mesh, spin-polarised) on 4 vCPUs (AMD EPYC), summing to 6.9 min.", "PBE+D3 single point, 20 runs (spin-polarised): from 21 s (24 atoms, 60 k-points, light settings) to 13 min (48 atoms, 180 k-points) on 16 vCPUs, summing to 92 min.", "PBE+D3 relaxation, 3 runs (spin-polarised): from 2.2 min (24 atoms, 48 k-points, 14 steps) to 32 min (48 atoms, 75 k-points, 13 steps) on 16 vCPUs, summing to 42 min.", "PBE+D3 single point with band energies, 4 runs (24 atoms, 7×7×7 k-mesh, spin-polarised): from 3.4 min (bands at 212 k-points) to 6.1 min (bands at 211 k-points) on 16 vCPUs, summing to 19 min.", "s-dftd3, D3 dispersion energies at several volumes (48 atoms): 1 s on 4 vCPUs (Intel Xeon).", "Together these used 41 vCPU-hours."]}}